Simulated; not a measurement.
{"formula": "C16H18Br2N2Zn", "space_group": "P2_1/m", "property": "effective masses", "method": {"name": "r²SCAN+rVV10 without spin–orbit coupling or phonons, as the bare bands' conductivity masses, averaged over each edge's carriers at 300 K", "program": "The DFT code and BoltzTraP2 26.3.1", "known_error": "We have no test on crystals of molecules or on bands as narrow as its electrons', whose masses depend strongly on the functional, and whose real carriers often hop as small polarons."}, "notes": ["A carrier's mass is the harmonic mean over directions.", "The distance to the next band is the least at one k-point, among the states within 0.1 eV of the edge.", "A density-of-states mass gives the effective density of states at 300 K, and can lie under the conductivity mass where a band isn't parabolic.", "Values are capped at 50 mₑ. A heavier mass is only rough, and the interpolation's noise can make it far too light.", "Coordinates of k are in the reciprocal axes of the conventional cell."], "caution": "Some of these results are doubtful; see the notes after them.", "structure": {"cell": {"a": 9.177, "b": 7.455, "c": 12.313, "beta": 97.32}, "sites": [["N", "2e", 0.0206, 0.25, 0.0797], ["N", "2e", 0.2099, 0.25, 0.9326], ["H", "2e", 0.011, 0.25, 0.4439], ["H", "2e", 0.0842, 0.25, 0.6232], ["H", "2e", 0.1368, 0.25, 0.2812], ["H", "2e", 0.3521, 0.25, 0.6962], ["H", "2e", 0.4233, 0.25, 0.8973], ["H", "2e", 0.506, 0.25, 0.5153], ["H", "2e", 0.5946, 0.25, 0.2405], ["H", "2e", 0.7183, 0.25, 0.078], ["H", "2e", 0.8477, 0.25, 0.9501], ["H", "2e", 0.8983, 0.25, 0.7564], ["H", "4f", 0.1133, 0.5748, 0.4516], ["H", "4f", 0.2683, 0.0397, 0.5179], ["H", "4f", 0.2812, 0.5804, 0.3956], ["H", "4f", 0.4903, 0.6316, 0.6089], ["Zn", "2e", 0.2476, 0.25, 0.0983], ["C", "2e", 0.0176, 0.25, 0.2725], ["C", "2e", 0.0154, 0.25, 0.7835], ["C", "2e", 0.065, 0.25, 0.895], ["C", "2e", 0.1192, 0.25, 0.7105], ["C", "2e", 0.2675, 0.25, 0.75], ["C", "2e", 0.3087, 0.25, 0.8627], ["C", "2e", 0.5513, 0.25, 0.4374], ["C", "2e", 0.7189, 0.25, 0.4605], ["C", "2e", 0.7134, 0.25, 0.2511], ["C", "2e", 0.7841, 0.25, 0.1578], ["C", "2e", 0.7921, 0.25, 0.3562], ["C", "2e", 0.9377, 0.25, 0.1678], ["C", "2e", 0.9455, 0.25, 0.3643], ["C", "2e", 0.9651, 0.25, 0.978], ["C", "4f", 0.2325, 0.5817, 0.4722], ["Br", "4f", 0.3547, 0.5148, 0.17]], "relaxed_in": "r²SCAN+rVV10", "starting_structure": "a measured one from the Crystallography Open Database"}, "values": {"electron_mass_mₑ": 5.3, "electron_masses_by_direction_mₑ": {"along a": 2.9, "along b": 4.9, "normal to the ab plane": "over 50"}, "electron_density_of_states_mass_mₑ": 4.7, "effective_density_of_conduction_states_at_300_K_per_cm3": 2.5e+20, "conduction_bottom_at": "Γ", "distance_to_the_next_conduction_band_eV": 0.15, "hole_mass_mₑ": 1.3, "hole_masses_by_direction_mₑ": {"along b": 0.45, "along a": 44, "normal to the ab plane": "over 50"}, "hole_density_of_states_mass_mₑ": 4.6, "effective_density_of_valence_states_at_300_K_per_cm3": 2.5e+20, "valence_top_at": "zone-boundary point k = (0, 0, 0.5)", "distance_to_the_next_valence_band_eV": 0.0}, "ground_state": {"method": "r²SCAN+rVV10", "program": "dft", "energy_above_hull_meV_per_atom": 152, "magnetic_order": "none"}, "notes_on_the_results": {"notes": ["Electrons, whose edge lies at Γ: 2.90 mₑ along a, 4.87 along b and 74 normal to the ab plane, with a harmonic mean of 5.32. Their density-of-states mass, with all bands and valleys, is 4.67 mₑ. At the edge's own wavevector, the next band lies 0.43 eV higher. Among the states within 0.1 eV of the edge, that vertical distance falls to about 0.15 eV.", "The valence band comes within 0.02 eV of its top at Γ too.", "Holes, whose edge lies at the zone-boundary point k = (0, 0, 0.5): 0.45 mₑ along b, 44.1 along a and 280 normal to the ab plane, with a harmonic mean of 1.32. Their band comes within 0.02 eV of that edge at Γ, where the gap counts as direct. Their density-of-states mass, with all bands and valleys, is 4.61 mₑ. At the edge's own wavevector, the next band lies 0.05 eV lower. Among the states within 0.1 eV of the edge, that vertical distance falls to zero.", "HSE06 puts a band edge in another valley, so the masses may differ from these.", "The remaining notes are on the crystal's structure and ground state.", "In our tests on crystals of molecules, so narrow a gap in r²SCAN+rVV10 was typically 25 to 40% narrower than HSE06's, which may itself be too narrow."]}, "run_times": {"this_property": ["r²SCAN+rVV10 single point with band energies, 6 runs (78 atoms, 12 k-points): from 39 s (bands at 25 k-points) to 2.5 min (bands at 320 k-points) on 16 vCPUs (Intel Xeon), summing to 11 min.", "BoltzTraP2, band interpolation and Boltzmann transport (78 atoms, 6 bands, 557 irreducible k-points): 12 s on 4 vCPUs (AMD EPYC).", "Together these used 3.1 vCPU-hours."]}}